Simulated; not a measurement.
{"formula": "SnVF5", "space_group": "Immm", "property": "magnetic ground state among collinear orders", "method": {"name": "r²SCAN+U (U = 1 eV on V)", "program": "dft", "known_error": "On oxides and halides with a U in our tests, it told rightly whether a magnet has a net moment or is an antiferromagnet in 158 of 184, missed measured ordered moments by 0.3 μB on average, and gave an order to 10 of 11 that really have none. Its competing phases and elements may have used any of our builds. Put on one zero, their energies agreed within 0.13 meV per atom in nine of ten, but about one magnetic run in fifty ended in another state."}, "notes": ["The moments are spins alone, and a site's is that within a sphere whose radius is about 0.4 of its atom's shortest bond.", "The values with spin–orbit coupling rest on a further run, with no atom moved and the spins started along c. All the others leave it out.", "In our tests on five chlorides and bromides, the gap in r²SCAN with a U was up to 1.5 eV too narrow. We have tested no fluoride, whose gap may be several eV too narrow."], "caution": "Some of these results are doubtful; see the notes after them.", "structure": {"cell": {"a": 4.002, "b": 6.743, "c": 8.415}, "sites": [["Sn", "2a", 0, 0, 0], ["V", "2c", 0.5, 0.5, 0], ["F", "2d", 0.5, 0, 0.5], ["F", "4h", 0, 0.2877, 0.5], ["F", "4i", 0, 0, 0.274]], "relaxed_in": "r²SCAN+U (U = 1 eV on V)", "starting_structure": "a calculated one from the Alexandria database"}, "values": {"magnetic_order": "antiferromagnetic", "kind_of_order_is_decided_in_this_method": true, "net_moment_μB_per_formula_unit": 0.0, "site_moments_μB": {"V": [1.52, -1.52]}, "with_spin_orbit": {"sizes_of_spin_moments_μB": {"V": 1.52}}, "without_it_on_the_same_k_points": {"sizes_of_spin_moments_μB": {"V": 1.52}}, "list_of_orders": [{"order": "the ground state's order (spins opposed in all of the V–V pairs at 4.01 Å, half at 5.75 Å and none at 6.73 Å)", "energy_meV_per_magnetic_atom": -15.1}, {"order": "spins opposed in all of the V–V pairs at 4.01 Å, half at 5.75 Å and all at 6.73 Å", "energy_meV_per_magnetic_atom": -15.0}, {"order": "spins opposed in none of the V–V pairs at 4.01 Å, half at 5.75 Å and all at 6.73 Å", "energy_meV_per_magnetic_atom": 0.0}, {"order": "parallel spins", "energy_meV_per_magnetic_atom": 0}]}, "ground_state": {"method": "r²SCAN+U", "program": "dft", "energy_above_hull_meV_per_atom": 74}, "notes_on_the_results": {"notes": ["By their coarse meshes of k-points, the list's energies can be several meV off.", "Spins are opposed in all of the V–V pairs at 4.00 Å and in half at 5.75 Å. The spins form alternating (101) layers, 3.6 Å apart. The pairs that F bridges at over 140° are V–F–V at 4.00 Å (180°), all opposed.", "This is the lowest state found from six collinear starts. The list's distances and energies, per V, are from rougher runs with fewer k-points, on the structure relaxed from parallel spins. With the two compared states relaxed and with the full k-points, this state lies 15.3 meV per V below parallel spins. The list leaves out further states, from +0.1 up.", "The electrons with a U may settle in several states, and this is the lowest that a search found in this cell. A run that starts from free atoms' orbitals, with high parallel spins, ends instead in another insulating state. That lies 5 meV per atom above the lowest state that a search of the orbitals finds, with both on a starting guess that a learned potential had relaxed and DFT hadn't."]}}